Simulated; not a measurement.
{"fragment": "HF", "formula": "HF", "face": "CoSi₂(111)", "about": "Part of a network of reactions for the thermal atomic layer deposition of CoSi2 on itself. The slab was cut from the crystal at rev-vdW-DF2's lattice (a = 5.349 Å), and is 10.7 Å thick, with its lowest 50% of atoms held and Si outermost. In rev-vdW-DF2 it had the lowest surface energy of 18 endings of 9 low-index faces that aren't polar, each in its smallest cell, at chemical potentials midway between those of the film's equilibria with its two neighbouring solids. In rev-vdW-DF2's tests of this slab with Cl, CO and an adatom, a finer k-mesh than the energies' moved an energy of adsorption by up to 0.02 eV (1.6%), a wider cell (where the site was the same) by 0.01 eV (1.2%), and more held layers by 0.09 eV (7.5%), where the percentages are of those energies' mean size.", "method": "Plane-wave PAW DFT. rev-vdW-DF2 made the structures and vibrations, from starts that learned potentials proposed, and r²SCAN+rVV10, optB88-vdW and RPBE are single points on those structures. optB88-vdW is close kin to rev-vdW-DF2, so their agreement shows little, and RPBE has no dispersion, so it binds large fragments too weakly. A star marks what is adsorbed. Each fragment is alone in its cell on a clean face, where a film that grows is crowded and rough. Energies are electronic, with no zero-point energy unless they say so. The slab is Co36Si72, with its lowest 54 atoms held, in a cell of 1.12 nm² by 27.5 Å, with a dipole correction. Its k-mesh is 2×2 shifted for structures and 3×3 shifted for energies, which are extrapolated from a Gaussian smearing of 0.2 eV. Each energy had a search for lower electronic states. rev-vdW-DF2's also tested for a magnet, and the other methods have spin only where it found one. Free molecules and solids were relaxed in rev-vdW-DF2 too, in cells and meshes of their own, and each method has one cutoff for them and the slab. Atoms count as bonded within 1.22 times the sum of their covalent radii plus 0.1 Å, and hollows of different stacking aren't told apart. Wavenumbers are with the slab held still, so by the reduced mass the stretch of a bond to one of its atoms is too low, by up to about half where that atom is much the lighter.", "search": "The learned potential PET-MAD relaxed 32 starts, which were made by docking it at random sites. It then tried 16 changes to the lowest. Another learned potential relaxed 48 more starts. DFT relaxed 3 of the proposed structures.", "known_errors": ["Against 9 binding energies of H, O and small molecules on Ru, Rh and Ir, derived from measurements, the mean absolute error was 0.33 eV (29% of the mean size) in rev-vdW-DF2, 0.49 (43%) in r²SCAN+rVV10, 0.33 (29%) in optB88-vdW and 0.29 (25%) in RPBE. In rev-vdW-DF2, all of them were too strong. RPBE's error is mostly that of NH₃ and two alkanes, which it binds too weakly or not at all. In rev-vdW-DF2, 7 differences between them of over 0.2 eV (0.61 on average) were 25% off, and 100% had the right sign. So rev-vdW-DF2 missed our pass mark (0.2 eV and 25%, with differences under 50% off and 85% right in sign). Trends between faces are barely tested. No measured case had a halogen, a precursor or a large ligand, or was on Mo or a compound.", "A random 75 early fragments were searched again, about three times as hard and from another seed. In rev-vdW-DF2 that found a state over 0.1 eV lower (3% of a mean formation energy) in 6 of them, by at most 0.8 eV. The larger ones among them had had about 50 to 65 starts on PET-MAD, where later ones have 112."], "first_starts_that_became_something_else_on_PET-MAD": {"F* + H*": 1}, "adsorption_energy_eV": {"reaction": "HF(g) → HF*", "rev-vdW-DF2": -0.23, "r²SCAN+rVV10": -0.23, "optB88-vdW": -0.25, "RPBE": -0.09, "range": "0.16 eV, 80% of their mean size (0.02 eV without RPBE)", "signs": "agree"}, "desorption": {"about": "Whole, by detailed balance with an ideal gas, assuming that every collision sticks with no barrier, on 15 sites a nm². It may react sooner. The adsorbate's atoms vibrate harmonically on a rigid slab, with imaginary modes and those under 50 cm⁻¹ raised to that, which understates the entropy of what is loosely bound.", "°C": [200, 300, 400], "rev-vdW-DF2_zero_point_change_on_adsorbing_eV": 0.03, "free_energy_of_adsorption_at_10_Pa_eV": {"rev-vdW-DF2": [0.7, 0.89, 1.08], "r²SCAN+rVV10": [0.7, 0.89, 1.07], "optB88-vdW": [0.69, 0.87, 1.06], "RPBE": [0.84, 1.03, 1.21]}, "log10_rate_constant_per_s": {"rev-vdW-DF2": [11.8, 12.0, 12.2], "r²SCAN+rVV10": [11.7, 12.0, 12.2], "optB88-vdW": [11.6, 11.9, 12.1], "RPBE": [13.2, 13.2, 13.3], "range": [1.6, 1.3, 1.2], "range_without_RPBE": [0.2, 0.1, 0.1]}}, "in_rev-vdW-DF2": {"bonded": "no bond to the slab", "bonds_to_the_slab_Å": "none, and the nearest contact is 2.53 Å", "own_bonds_Å": {"F1–H2": 0.95}, "bader_charge_e": -0.09, "bader_charges_e": {"F1": -0.73, "H2": 0.63}, "work_function_eV": {"clean": 5.15, "with_it": 5.73}, "largest_move_of_a_slab_atom_Å": 0.01, "wavenumbers_cm-1": "28 31 98 358 362 3518", "structure_Å": "F1 0.00 0.00 2.81; H2 0.01 -0.02 1.86"}, "run_times": ["a search for a fragment's poses with the learned potential PET-MAD (110 atoms): 338 s on 16 vCPUs (AMD EPYC).", "relaxations with a learned potential, and not DFT (110 atoms): 4 s on one shared H100.", "rev-vdW-DF2 relaxation of a slab, 4 runs (108 to 110 atoms): 32 to 409 s each on 16 vCPUs (AMD EPYC, Intel Xeon).", "rev-vdW-DF2 single point on a slab, with a search for lower electronic states, 3 runs (108 to 110 atoms): 19 to 911 s each on 16 vCPUs (AMD EPYC, Intel Xeon).", "r²SCAN+rVV10 single point on a slab, with a search for lower electronic states, 2 runs (108 to 110 atoms): 115 to 122 s each on 16 vCPUs (AMD EPYC).", "optB88-vdW single point on a slab, with a search for lower electronic states, 2 runs (108 to 110 atoms): 41 to 45 s each on 16 vCPUs (AMD EPYC).", "RPBE single point on a slab, with a search for lower electronic states, 2 runs (108 to 110 atoms): 34 to 90 s each on 16 vCPUs (AMD EPYC, Intel Xeon).", "rev-vdW-DF2 force constants of an adsorbate by finite differences in the DFT code (110 atoms): 436 s on 16 vCPUs (Intel Xeon)."]}